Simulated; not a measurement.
{"what": "The passage of one Cr atom through monolayer 1T-HfS₂ with one S vacancy in the upper face.", "series": ["Metals through monolayer 1T-HfS₂ with one S vacancy in the upper face (the metal changes)", "Cr through openings in monolayer 1T-HfS₂ (the opening changes)", "Cr through sheets with one chalcogen vacancy in the upper face (the sheet changes)"], "method": "Plane-wave PAW DFT in our DFT code, with a smooth cutoff about 480 eV, Gaussian smearing of 0.01 eV, a dipole correction and a search for lower electronic states at each minimum and top. Structures, and every value that names no other method, are from r²SCAN+rVV10 on Γ alone, at its own lattice constant. The values of HSE06+rVV10, rev-vdW-DF2, RPBE are single points at those structures, and not their own minima or saddles. HSE06's rVV10 has our DFT code's own fitted damping. RPBE has no dispersion. Each value under energies includes the change that r²SCAN+rVV10 gave on a Γ-centred 3×3 k-mesh. The periodic cell is neutral, with one guest, and the sheet free-standing, with no substrate, metal film or field. Energies are static, with no zero-point or thermal terms, and with collinear spin and no spin–orbit coupling.", "search": "The learned potential PET-MAD-S 1.6 proposed the structures: it dropped the atom on up to ten spots of each face (or of one, where they're alike) and put it at 16 random places in the sheet, all within 2.7 Å of the defect's middle, and relaxed 15 ways through, of which 3 had their minima relaxed in DFT. The minima and tops given here were then relaxed in r²SCAN+rVV10, with every atom free and the cell fixed, the tops by a climbing elastic band. The atom was also dropped into the widest channel in r²SCAN+rVV10 itself. The path is the lowest over all those hops, which may be joined through copies by symmetry. Hops that looked far lower than the highest weren't climbed. No path was tried on which the atom stays behind in place of one of the sheet's, so a lower route may exist. The landings and the path were chosen on the coarser k-mesh. In choosing the deepest minimum, three more within 0.15 eV of the lowest were also compared on the finer one.", "lab_check": "The barriers are unchecked, as we found no measured one for a metal's passage through a known opening. Against related measurements, mostly on supported sheets or bulk crystals, r²SCAN+rVV10 missed two of our marks. Taking a top under the free atom's energy plus 0.3 eV as passable, it gave 4 of 5 reported outcomes (3 of them inferred with DFT's help), but not the only one that was blocked, Au at bilayer silica. For K on graphene it gave a binding 46% (0.46 eV) stronger, and a height just over 7% lower, than those on graphite, against marks of 25% and 7%. It met our marks on 6 bond lengths in graphene's holes (1.2% off on average; 4 are EXAFS fits of N-doped carbon powders) and on adatoms' sites and magnetism (5 of 6 right, but not Co's site).", "known_errors": "The search can miss a lower path or minimum. A second one, with other random starts and twice the effort, moved 5 of 58 random cases' barriers by over 0.1 eV: one down by 0.4 eV (53%), and four up by 8 to 14%. Another learned potential led DFT to a barrier over 0.1 eV lower in 2 of 27 (by 4 to 5%), and to such a deeper minimum in 1 of 28 (by 7% of its binding). Cells about twice as large moved 10 barriers by 0.05 eV on average (1.5% of their mean, but 45% of the smallest), and their binding energies by up to 7%, though the cases that depend most on the k-mesh weren't among them. In 4 cases VASP, on the same structures, differed by up to 0.02 eV in the barrier (at most 8%) and up to 0.13 eV in the binding energy (29% of that one).", "definitions": "A minimum counts if the guest has pulled none of the sheet's atoms from its place and lies within 3.5 Å of the defect's axis, or else only where no other was found. A landing is the lowest such one that an atom dropped from that side relaxed into, which can lie within the sheet, or at which the proposed paths stopped at over 1.9 Å from the middle on that side, if the way from there has the same top. A barrier is the path's top over that landing, so it leaves out the energy to get away again afterwards. The binding energy is the free atom's and the empty sheet's, less that of the deepest minimum that counts, which needn't lie on the path. A height is over the sheet's middle plane, as that lies about the atom. The solid metal is antiferromagnetic bcc Cr.", "empty_sheet": {"cell": "Hf16S31", "unstrained_lattice_constant_A": 3.633, "faces_are_alike": false, "widest_straight_channel_radius_to_the_nuclei_A": 2.03, "cell_moment_muB": {"r²SCAN+rVV10": 0.0, "HSE06+rVV10": 0.0, "rev-vdW-DF2": 0.0, "RPBE": 0.0}, "highest_filled_and_lowest_empty_level_from_the_upper_vacuum_eV": {"r²SCAN+rVV10": [-5.13, -4.97], "HSE06+rVV10": [-5.17, -4.81]}, "about": "This is the lowest form that was found from starts near the plain cut. One whose atoms have hopped to other sites could be lower.", "largest_move_as_the_opening_relaxed_A": 0.41}, "free_atom_moment_muB": {"r²SCAN+rVV10": 6.0, "HSE06+rVV10": 6.0, "rev-vdW-DF2": 6.0, "RPBE": 6.0}, "outcome": "In r²SCAN+rVV10 the cell's moment is 4 μB at the upper landing and 6 at the top, so the barrier assumes that the spin changes freely on the way.", "energies": {"barrier_from_above_eV": {"r²SCAN+rVV10": 2.07, "HSE06+rVV10": 2.28, "rev-vdW-DF2": 1.86, "RPBE": 2.19}, "barrier_from_below_eV": {"r²SCAN+rVV10": 2.07, "HSE06+rVV10": 2.29, "rev-vdW-DF2": 1.86, "RPBE": 2.19}, "binding_energy_eV": {"r²SCAN+rVV10": 2.55, "HSE06+rVV10": 2.55, "rev-vdW-DF2": 2.45, "RPBE": 1.98}, "top_over_the_free_atom_eV": {"r²SCAN+rVV10": -0.48, "HSE06+rVV10": -0.27, "rev-vdW-DF2": -0.59, "RPBE": 0.21}, "deepest_minimum_over_the_solid_metal_eV": {"r²SCAN+rVV10": 1.2}, "top_over_the_solid_metal_eV": {"r²SCAN+rVV10": 3.27}, "deepest_minimum_over_an_adatom_on_the_perfect_sheet_eV": {"r²SCAN+rVV10": -0.16, "HSE06+rVV10": -0.37, "rev-vdW-DF2": 0.2, "RPBE": 0.1}, "top_over_an_adatom_on_the_perfect_sheet_eV": {"r²SCAN+rVV10": 1.92, "HSE06+rVV10": 1.92, "rev-vdW-DF2": 2.07, "RPBE": 2.28}}, "rates": {"about": "log₁₀ of the passages a second of an atom at the upper landing, by Arrhenius's law with an assumed, and not calculated, attempt frequency of 10¹³ per second. It leaves out getting away on the far side, and the atom's leaving by easier ways.", "at_100_C": {"r²SCAN+rVV10": -15.0, "HSE06+rVV10": -17.8, "rev-vdW-DF2": -12.1, "RPBE": -16.6, "spread_in_decades": 5.7}, "at_400_C": {"r²SCAN+rVV10": -2.5, "HSE06+rVV10": -4.1, "rev-vdW-DF2": -0.9, "RPBE": -3.4, "spread_in_decades": 3.1}}, "landing_from_above": {"height_A": 2.06, "nearest_neighbours_A": {"S": [2.52, 2.52], "Hf": [2.91, 2.91]}, "guest_hirshfeld_moment_muB": 4.35, "guest_bader_charge_e": 0.34, "largest_move_of_a_sheet_atom_A": 0.32, "cell_moment_muB": {"r²SCAN+rVV10": 4.0, "HSE06+rVV10": 4.0, "rev-vdW-DF2": 4.0, "RPBE": 4.0}, "highest_filled_and_lowest_empty_level_from_the_upper_vacuum_eV": {"r²SCAN+rVV10": [-4.88, -4.78], "HSE06+rVV10": [-4.92, -4.64]}}, "landing_from_below": {"nearest_neighbours_A": {"S": [2.53, 2.53], "Hf": [2.91, 2.91]}, "guest_hirshfeld_moment_muB": 4.36, "guest_bader_charge_e": 0.34, "sheet_bonds_opened": ["Hf–S from 2.59 to 4.61 Å"], "sheet_bonds_made": ["Hf–S from 4.58 to 2.56 Å"], "largest_move_of_a_sheet_atom_A": 3.62, "cell_moment_muB": {"r²SCAN+rVV10": 4.0, "HSE06+rVV10": 4.0, "rev-vdW-DF2": 4.0, "RPBE": 4.0}, "highest_filled_and_lowest_empty_level_from_the_upper_vacuum_eV": {"r²SCAN+rVV10": [-5.14, -5.04], "HSE06+rVV10": [-5.17, -4.89]}}, "top_of_the_path": {"height_A": 0.1, "nearest_neighbours_A": {"S": [2.46, 2.46, 2.46], "Hf": [2.62, 2.62, 2.62]}, "guest_hirshfeld_moment_muB": 4.24, "guest_bader_charge_e": 0.42, "largest_move_of_a_sheet_atom_A": 0.22, "cell_moment_muB": {"r²SCAN+rVV10": 6.0, "HSE06+rVV10": 6.0, "rev-vdW-DF2": 6.0, "RPBE": 6.0}, "about_the_moments": "On the finer k-mesh r²SCAN+rVV10 gives the cell 5.55 μB, so these moments, and the splitting of any levels, come partly from the coarser one.", "highest_filled_and_lowest_empty_level_from_the_upper_vacuum_eV": {"r²SCAN+rVV10": [-5.23, -5.05], "HSE06+rVV10": [-5.26, -4.89]}, "energy_of_bending_the_sheet_alone_eV": 0.66}, "path": {"about": "From above to below, in r²SCAN+rVV10, without the finer mesh. Energies count from the landing from above, and the images' include the smearing's entropy.", "steps": [{"minimum_eV": 0.0, "height_A": 2.06, "nearest_neighbours_A": {"S": [2.52, 2.52], "Hf": [2.91, 2.91]}}, {"hop": "climbed", "top_eV": 1.92, "images_height_A": [2.06, 2.02, 1.79, 0.95, 0.1, -0.45, -1.14, -1.63, -1.91], "images_eV": [0.0, 0.1, 0.29, 1.5, 1.92, 1.82, 0.99, 0.17, -0.03], "images_cell_moment_muB": [4.0, 4.0, 4.0, 6.0, 6.0, 6.0, 4.0, 2.0, 2.0]}, {"minimum_eV": -0.03, "height_A": -1.91, "nearest_neighbours_A": {"S": [2.26, 2.26, 2.26], "Hf": [2.87, 2.88, 2.88]}}, {"hop": "climbed", "top_eV": 1.57, "images_height_A": [-1.91, -2.11, -2.25, -1.95, -1.83, -1.95, -2.0], "images_eV": [-0.03, 0.3, 1.04, 1.57, 0.86, 0.25, 0.0], "images_cell_moment_muB": [2.0, 2.0, 4.0, 4.0, 4.0, 4.0, 4.0]}, {"minimum_eV": 0.0, "height_A": -2.0, "nearest_neighbours_A": {"S": [2.53, 2.53], "Hf": [2.91, 2.91]}}], "crosses_this_far_from_the_axis_A": 0.0, "higher_paths_tops_eV": [2.91, 3.11]}, "structures": {"about": "Cartesian positions in Å, from r²SCAN+rVV10, of the guest and of 24 of the sheet's atoms about its way.", "cell": [[14.533, 0.0, 0.0], [-7.267, 12.586, 0.0], [0.0, 0.0, 17.0]], "empty": ["Hf -2.09 1.21 -0.27", "S -1.76 -1.01 -1.39", "S -1.82 3.06 1.38", "S -3.79 2.19 -1.58", "Hf 0.00 -2.41 -0.27", "S 1.74 -3.10 1.38", "S 0.00 -4.37 -1.58", "Hf 2.09 1.21 -0.27", "S 3.56 0.04 1.38", "S 1.76 -1.01 -1.39", "Hf 0.00 4.20 0.01", "S 1.82 3.06 1.38", "S 0.00 2.03 -1.39", "S -1.83 5.25 -1.41", "Hf 3.64 -2.10 0.01", "S 3.63 -4.21 -1.41", "S 5.46 -1.04 -1.41", "S 3.79 2.19 -1.58", "S 1.83 5.25 -1.41", "S -3.56 0.04 1.38", "S -5.46 -1.04 -1.41", "Hf -3.64 -2.10 0.01", "S -1.74 -3.10 1.38", "S -3.63 -4.21 -1.41"], "landing_from_above": ["Cr 1.10 -0.64 1.85", "Hf -1.87 1.08 -0.08", "S -1.87 -1.01 -1.52", "S -1.75 3.07 1.46", "S -3.66 2.12 -1.37", "Hf -0.03 -2.16 -0.36", "S 1.73 -3.03 1.38", "S 0.03 -4.33 -1.53", "Hf 1.86 1.10 -0.36", "S 3.49 0.02 1.38", "S 1.89 -1.09 -1.64", "Hf 0.01 4.21 0.00", "S 1.79 3.02 1.33", "S -0.06 2.12 -1.52", "S -1.86 5.23 -1.37", "Hf 3.63 -2.10 -0.07", "S 3.63 -4.23 -1.42", "S 5.48 -1.03 -1.42", "S 3.76 2.14 -1.53", "S 1.83 5.24 -1.43", "S -3.53 -0.02 1.46", "S -5.46 -1.01 -1.37", "Hf -3.65 -2.11 0.00", "S -1.72 -3.06 1.33", "S -3.62 -4.21 -1.43"], "landing_from_below": ["Cr 0.76 -0.44 -1.91", "Hf -1.78 1.03 0.01", "S -1.64 -1.09 -1.44", "S -1.78 3.16 1.36", "S -3.54 2.05 -1.51", "Hf 0.00 -2.17 0.30", "S 1.92 -3.20 1.46", "S 0.06 -4.09 -1.39", "Hf 1.88 1.09 0.30", "S 3.72 -0.06 1.46", "S -0.03 0.02 1.58", "Hf 0.04 4.18 -0.11", "S 1.83 3.26 1.47", "S 0.13 1.96 -1.44", "S -1.78 5.18 -1.59", "Hf 3.72 -2.15 0.02", "S 3.60 -4.14 -1.52", "S 5.39 -1.05 -1.52", "S 3.58 1.99 -1.39", "S 1.87 5.18 -1.57", "S -3.63 -0.04 1.36", "S -5.38 -1.05 -1.59", "Hf -3.60 -2.13 -0.11", "S -1.91 -3.21 1.47", "S -3.55 -4.21 -1.57"], "top_of_the_path": ["Cr 0.00 0.00 0.09", "Hf -2.25 1.30 -0.17", "S -1.75 -1.01 -1.30", "S -1.87 3.14 1.41", "S -3.86 2.23 -1.62", "Hf 0.00 -2.60 -0.17", "S 1.79 -3.19 1.42", "S 0.00 -4.46 -1.62", "Hf 2.25 1.30 -0.17", "S 3.66 0.05 1.41", "S 1.75 -1.01 -1.30", "Hf 0.00 4.23 0.04", "S 1.87 3.14 1.41", "S 0.00 2.03 -1.30", "S -1.81 5.24 -1.42", "Hf 3.66 -2.12 0.04", "S 3.64 -4.19 -1.42", "S 5.44 -1.06 -1.42", "S 3.86 2.23 -1.62", "S 1.81 5.24 -1.42", "S -3.66 0.05 1.42", "S -5.44 -1.06 -1.42", "Hf -3.66 -2.12 0.04", "S -1.79 -3.19 1.42", "S -3.64 -4.19 -1.42"]}, "run_times": ["relaxation with r²SCAN+rVV10 in our DFT code (3 atoms): 8 s on 8 vCPUs (AMD EPYC).", "starting structures, relaxed by the learned potential PET-MAD-S 1.6 (47 atoms): 39 s on 4 vCPUs (AMD EPYC).", "r²SCAN+rVV10 relaxations in our DFT code, with searches for lower electronic states, 32 runs (47 to 48 atoms): 51 to 1,220 s each on 16 vCPUs (AMD EPYC, Intel Xeon, Intel Xeon 6975P-C).", "a search for resting places and paths, by the learned potential PET-MAD-S 1.6 (48 atoms): 516 s on 8 vCPUs (AMD EPYC).", "r²SCAN+rVV10 climbing elastic band in our DFT code, with a search for lower electronic states at its top, 9 runs (48 atoms): 700 to 4,239 s each on 16 vCPUs (AMD EPYC, Intel Xeon).", "single points in our DFT code, with searches for lower electronic states, by r²SCAN+rVV10, rev-vdW-DF2, RPBE, 9 runs (1 to 48 atoms): 35 to 941 s each on 16 vCPUs (AMD EPYC, AMD EPYC 9755, Intel Xeon, Intel Xeon 6975P-C).", "HSE06+rVV10 single point in our DFT code, started from r²SCAN+rVV10's, with searches for lower electronic states, 4 runs (48 atoms): 25 to 71 s each on one H100.", "single points in our DFT code, with searches for lower electronic states, by r²SCAN+rVV10 (47 atoms): 148 s on 16 vCPUs (Intel Xeon).", "HSE06+rVV10 single point in our DFT code, started from r²SCAN+rVV10's, with searches for lower electronic states, 2 runs (1 to 47 atoms): 17 to 48 s each on one H200.", "r²SCAN+rVV10 relaxation of the solid metal in our DFT code (2 atoms): 10 s on 8 vCPUs (AMD EPYC)."]}